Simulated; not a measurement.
{"formula": "BaGeSe2", "space_group": "Pmc2_1", "property": "band gap", "method": {"name": "HSE06, without phonons or spin–orbit coupling, but for the values that name the coupling", "program": "dft", "known_error": "In our tests on 150 semiconductors to which it gave 1 to 4 eV, HSE06 missed the measured gap by 0.3 eV on average, and was up to about 1 eV too narrow in ionic ones."}, "notes": ["HSE06's band edges were sought on its k-mesh, at points where the ground state's bands lie at or near their edges, and where its own levels pointed to a narrower gap. So a place that symmetry doesn't fix is usually taken from those bands, and is only rough.", "In our tests on 16 gaps under 4 eV, HSE06 with the coupling was 0.2 eV narrower than measured on average, and it can be 1 eV narrower in an ionic crystal.", "Coordinates of k are in the reciprocal axes of the conventional cell."], "structure": {"cell": {"a": 4.284, "b": 4.554, "c": 11.793}, "sites": [["Ba", "2a", 0, 0.2101, 0], ["Ge", "2b", 0.5, 0.3822, 0.2296], ["Se", "2a", 0, 0.277, 0.716], ["Se", "2b", 0.5, 0.2936, 0.43]], "relaxed_in": "r²SCAN+rVV10", "starting_structure": "a calculated one from the Open Quantum Materials Database"}, "values": {"band_gap_eV": 1.32, "gap_type": "indirect", "valence_top_at": "near k = (0.1, 0.5, 0)", "conduction_bottom_at": "zone-boundary point k = (0, 0.5, 0)", "least_direct_gap_eV": 1.37, "least_direct_gap_at": "zone-boundary point k = (0, 0.5, 0)", "band_gap_with_spin_orbit_eV": 1.25}, "ground_state": {"method": "r²SCAN+rVV10", "program": "dft", "energy_above_hull_meV_per_atom": 82, "band_gap_eV": 1.05, "magnetic_order": "none"}, "notes_on_the_results": {"notes": ["At their nearest, the two edges' k-points lie 0.15 Å⁻¹ apart.", "The gap with spin–orbit coupling is HSE06's, less the 0.07 eV that the coupling takes from the gap in r²SCAN on this structure."]}, "run_times": {"this_property": ["HSE06 single point with band energies (8 atoms, 72 k-points, bands at 5 k-points): 21 s on 16 vCPUs (AMD EPYC).", "r²SCAN single point, 2 runs (8 atoms): 11 s (36 k-points) and 18 s (168 k-points) on 4 vCPUs (AMD EPYC).", "r²SCAN single point with band energies, 5 runs (8 atoms, 36 k-points): from 7 s (bands at 21 k-points) to 34 s (bands at 85 k-points) on 4 vCPUs (AMD EPYC), summing to 80 s.", "r²SCAN+SOC single point with band energies (8 atoms, 36 k-points, with a search for the band edges over many further k-points): 46 s on 16 vCPUs (AMD EPYC).", "Together these used 25 vCPU-minutes.", "Of these, the runs added for a study of the band edges with spin–orbit coupling (methods run: r²SCAN, r²SCAN+SOC) used 20 vCPU-minutes.", "A calculation may also rest on runs that weren't added for it."]}}